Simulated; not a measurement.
{"formula": "NaPuF5", "space_group": "P-1", "property": "magnetic ordering temperature, exchange couplings and magnons", "method": {"name": "r²SCAN+U (U = 1 eV on Pu) fit to collinear orders' energies, with a classical Monte Carlo", "program": "The DFT code and UppASD 6.0.2", "known_error": "Our tests had too few crystals with such spins to give its error."}, "notes": ["These values belong to the calculated collinear order, which may well not be the real one, and another order would have others.", "The couplings are from the energies of collinear orders, with the relaxed crystal held. 14 runs were made, in cells of up to 28 atoms. The k-meshes have 24 to 48 points.", "The Curie–Weiss temperature is much rougher than an ordering temperature, and can have the wrong sign where couplings compete.", "With the same couplings, quantum spins S would have mean-field and Curie–Weiss temperatures (S + 1)/S times as large as these classical ones.", "With a U the couplings and magnons may still be too strong. Classical spins order too low, which can hide that in the temperature.", "An element's sites are numbered as they come in the structure.", "The remaining notes are on the crystal's structure and ground state.", "r²SCAN+U can choose the wrong magnetic order, or give one to a crystal that really has none."], "caution": "The crystal's structure or ground state is in some doubt; see the notes after the results.", "values": {"curie_temperature_K": null}, "structure": {"cell": {"a": 3.975, "b": 5.447, "c": 10.217, "alpha": 117.39, "beta": 93.54, "gamma": 91.23}, "sites": [["Na", "2i", 0.56, 0.1943, 0.7211], ["Pu", "1a", 0, 0, 0], ["Pu", "1g", 0, 0.5, 0.5], ["F", "2i", -0.0045, 0.8495, 0.7387], ["F", "2i", 0.049, 0.2754, 0.6255], ["F", "2i", 0.4874, 0.9068, 0.088], ["F", "2i", 0.1304, 0.4281, 0.1076], ["F", "2i", 0.4941, 0.7474, 0.5415]], "relaxed_in": "r²SCAN+U (U = 1 eV on Pu)", "starting_structure": "a calculated one from the Alexandria database"}, "ground_state": {"method": "r²SCAN+U", "program": "dft", "energy_above_hull_meV_per_atom": 61, "magnetic_order": "ferromagnetic", "kind_of_order_is_decided_in_this_method": false}, "notes_on_the_results": {"notes": ["Because of the f moments of Pu, none of the figures below is given as a value.", "They are fitted to E = −Σ J e·e over pairs of unit vectors, so a positive J favours parallel spins. There are 7 couplings, out to 6.7 Å, which take in those of longer bonds. Of the couplings, 1 is too small to tell from none, and taken as none. The fit has no separate term for 2 bonds within that reach, the shortest at 6.28 Å, so their couplings are either missing or taken in by others. The fit misses the energies by 0.00 meV per spin, where those energies span 0.91 meV per spin. The spins are Pu2 4.0 and Pu1 4.0 μB, by the orders' net moments. Spin–orbit coupling is left out, and the functional describes the f moments of Pu badly, so what follows may be far from the truth.", "The chief couplings in meV, each with the first atom's number of such neighbours: Pu2–Pu2 +0.61 (2 at 3.98 Å), +0.01 (2 at 6.67 Å); Pu1–Pu1 +0.05 (2 at 3.98 Å), +0.01 (2 at 5.45 Å); Pu2–Pu1 +0.12 (2 at 4.55 Å), +0.02 (2 at 5.79 Å).", "All of one atom's couplings add up to: Pu2 +1.51, Pu1 +0.39 meV.", "In the model this order is stable against every small turn, so no spiral, canting or other order lies lower.", "In a classical Monte Carlo (UppASD) it orders at 1.9 K, against 5.0 K in mean field. The Curie–Weiss temperature is +3.7 K for these classical spins.", "Magnons, by UppASD's linear spin-wave theory without anisotropy: their band is 1.4 meV wide, and the stiffness D of ħω = Dq² is 0.80 meV Å², the geometric mean of three principal values that run from 0.13 to 2.7. That is an exchange stiffness A of 0.01 pJ/m.", "The remaining notes are on the crystal's structure and ground state.", "The crystal's relaxation moved far from the starting structure.", "The ground state's moments on plutonium are the spins alone, without the orbital moments that spin–orbit coupling brings. The real moments on plutonium, and their order, may be quite different, or they may vanish.", "The magnetic order is undecided, since the lowest states are too close to rank with confidence.", "The magnetic order is in doubt, since the runs that ranked the orders may have filled the orbitals differently."]}, "run_times": {"this_property": ["r²SCAN+U single point, 12 runs (28 atoms, 24 k-points, spin-polarised): 14 s to 1.7 min each on 16 vCPUs, summing to 11 min.", "r²SCAN+U single point, 2 runs (14 atoms, 48 k-points, spin-polarised): 87 to 88 s each on 4 vCPUs (Intel Xeon).", "UppASD, classical Heisenberg Monte Carlo temperature scan with the model's ground state and spin waves (2 spins and 8 couplings per cell, supercells of some thousands of spins): 12 s on 16 vCPUs (Intel Xeon).", "Together these used 3.3 vCPU-hours."]}}